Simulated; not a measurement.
{"film": "amorphous In–Ga–Zn oxide (In:Ga:Zn = 10:1:1)", "defect": "an oxygen vacancy", "method": "Plane-wave PAW DFT in VASP 6.6.1, with the potentials In_d, Ga_d_GW, Zn, O and H, at 450 eV, in a periodic amorphous cell of about 72 metal atoms, made self-consistent at the one k-point (¼, ¼, ¼). Each run begins with a rough one in PBEsol, which in a charged cell gives a BRMIX warning, as it starts from neutral atoms. Every run is a single point at a structure that r²SCAN relaxed in our DFT code, in a cell that a learned potential had quenched. A defect's structure is a minimum from a search about one site. It needn't be the lowest there, nor its charge the stable one. The cell has one defect for about 100 O, and a uniform background cancels any charge. Its O are matched to the perfect film's by the least movement, which also names any vacant site, and a distance from the defect is from the nearest of that site and its H. r²SCAN and LAK are meta-GGAs, and HSE06 is a screened hybrid. A shift is a core electron's binding energy, as XPS sees it, less its element's mean in the perfect cell. An initial-state shift has no hole, and is that of the depth of r²SCAN's 1s level, for the metals too. A shift with the hole comes from the cost in total energy of taking an electron from one atom's O 1s, In 3d, Ga 2p or Zn 2p shell and out of the cell, while the valence electrons relax, without spin, and the atoms and the other core electrons are held. That cost less the 1s level's depth is set against its mean over eight O, or two atoms of that metal, drawn at random from the perfect cell, and the difference is added to the initial-state shift. A defect's cell is aligned with the perfect one on the levels of the half of the atoms that lie furthest from the defect. The atoms described are any hydroxyl's O, the nearest metal to any H on metal and, where electrons are trapped, the nearby metal or pair of metals whose spheres gain most s electrons in r²SCAN. Beside an H, those must also match the metals that hold the electrons in our DFT code. If that leaves no O or no metal, the most changed one is added, which is that within 4 Å whose 1s level the defect moves most, up or down. In, Ga and Zn count as bonded to O within 2.65, 2.35 and 2.5 Å, and to H within 2.45, 2.2 and 2.25, and H to O within 1.3.", "film's_making": "The film is modelled by 7 cubic, periodic and stoichiometric cells of 177 atoms, with no surface and no hydrogen of their own. A learned potential cooled each from a melt, at 30 K/ps from 1,900 to 700 K, at no pressure. Most compositions were cooled more slowly, but those like this one then tend to crystallise. 1 more of this film's cells was dropped for beginning to crystallise. r²SCAN relaxed the cells to zero pressure, though a cube keeps a shear stress of about 1 GPa, and aged them: it put a vacancy (neutral, and +2) or a proton at each O, or a hydride beside each metal atom, relaxed, undid that and relaxed again, and kept any form that was over 0.04 eV lower with no O–O or metal–metal bond. A wider search can still find lower ones. A sputtered or ALD film isn't made so, and its structure may differ.", "known_errors": "An initial-state shift can have the wrong sign beside a defect: in our first 450 or so defects, r²SCAN's hole added 0.4 to 1.0 eV at a hydroxyl, and took 0.3 to 1.0 eV from a metal with trapped electrons, 0.2 ± 0.1 from a hydride's metal and 0.1 ± 0.2 from an O beside a vacancy. Beside a charged defect that was alone, with no free carriers, the shifts would be roughly 0.2 eV higher for each positive charge and lower for each negative one, which can be 100% of them, and that isn't added. The few drawn atoms leave the zero of the shifts with a hole unsure by about 0.04 eV, or 8% of a shift of 0.5 eV. In five defects' cells, a cutoff of 600 eV or four k-points moved r²SCAN's shifts by at most 0.01 eV, or 2% of their mean size. Between gases, such shifts were within about 5% of those of PySCF with all electrons, though each metal had only two or three gases. No larger cell was tried, and no second code has repeated a film.", "lab_check": "Against hydroxyls' measured O 1s shifts in eight crystalline hydroxides and oxyhydroxides, r²SCAN's were 14% (0.16 eV) off on average, mostly too small, which passes our bar of 25%. LAK's and HSE06's were 12% off. In amorphous InGaZnO₄, ZnGa₂O₄ and ZnAl₂O₄, seven separations of O 1s from a metal's line, less the same in that metal's own oxide, were 92% (0.23 eV) off in r²SCAN, which misses that bar, though the sources themselves scatter by 0.1 to 0.3 eV. The shifts of metal–metal bonds in GaSe and InSe had the right sign and were 33% too small, but are too few for a test. No shift at a vacancy or a hydride was checked.", "series": "XPS shifts: oxygen vacancies in amorphous In–Ga–Zn oxide (In:Ga:Zn = 10:1:1)", "cell": {"name": "cell 4, site 170, from a later search", "atoms_with_no_defect": "In60 Ga6 Zn6 O105", "side_Å": 13.36, "film's_density_g/cm³": 6.57}, "charge": "0", "metals_about_the_vacant_site_in_the_perfect_film": "In3", "atoms_within_4_Å_of_the_defect_or_described_below,_by_their_numbers_in_this_cell,_xyz_in_Å": "the vacant site: 0.00 0.00 0.00; O 73: -0.36 1.50 -0.79; O 77: -1.29 -1.29 -0.49; In 39: -1.93 0.82 0.42; In 57: 0.59 -2.09 0.04; In 53: -0.15 0.51 -2.70; O 111: 2.45 -1.49 0.80; O 78: -0.47 -2.30 1.97; O 95: -1.22 1.45 2.43; O 154: 1.22 -2.29 -1.93; O 144: -2.92 -0.53 1.69; O 175: -3.11 0.91 -1.44; O 151: 2.21 1.96 1.98; In 5: -2.46 -2.42 0.92; In 22: -2.66 -1.00 -2.23; O 97: 1.63 1.57 -2.81; Zn 69: 0.64 1.82 3.08; In 37: 0.15 3.55 -0.86; In 36: 3.16 1.44 -1.41; In 35: 3.01 0.06 2.28; O 109: 1.33 0.08 3.61", "about_this_form": ["In r²SCAN this form's highest filled level lies over the conduction edge or within 0.3 eV of it, so in a larger cell the band may take its electrons.", "The perfect film here is a lower form of the cell, to which the search for this defect led, though the drawn atoms are the first form's.", "The film doesn't go back once this defect is undone, so its changes include a lasting rearrangement."], "atoms": [{"line": "O 1s of atom 77", "is": "the most changed O within 4 Å", "neighbours_(and_how_many_O_each_metal_has)": "In at 2.11 Å (5 O), In at 2.15 Å (6 O), In at 2.23 Å (4 O), In at 2.38 Å (6 O)", "from_the_defect_Å": 1.89, "in_the_perfect_film": "Ga at 1.94 Å (5 O), In at 2.06 Å (5 O), In at 2.11 Å (6 O)", "moved_from_there_Å": 1.78, "initial-state_shift_in_r²SCAN_eV": 0.3, "of_which_the_change_from_the_perfect_film_eV": 0.79, "shift_with_the_hole_eV": {"r²SCAN": 0.05, "LAK": 0.01, "HSE06": 0.03}}, {"line": "In 3d of atom 22", "is": "a metal with a share of the trapped electrons", "neighbours": "O at 2.12, 2.12, 2.23 and 2.23 Å; nearest metal In at 2.88 Å", "from_the_defect_Å": 3.61, "in_the_perfect_film": "O at 2.07, 2.09, 2.10, 2.29, 2.31 and 2.36 Å; nearest metal In at 3.15 Å", "moved_from_there_Å": 1.26, "s_electrons_gained_in_r²SCAN": 0.12, "initial-state_shift_in_r²SCAN_eV": 0.53, "of_which_the_change_from_the_perfect_film_eV": 0.68, "shift_with_the_hole_eV": {"r²SCAN": -0.17, "LAK": -0.21, "HSE06": -0.25}}, {"line": "In 3d of atom 53", "is": "a metal with a share of the trapped electrons", "neighbours": "O at 2.08, 2.15, 2.16 and 2.20 Å; nearest metal In at 2.96 Å", "from_the_defect_Å": 2.75, "in_the_perfect_film": "O at 2.03, 2.07, 2.09, 2.16 and 2.25 Å; nearest metal In at 3.13 Å", "moved_from_there_Å": 0.66, "s_electrons_gained_in_r²SCAN": 0.07, "initial-state_shift_in_r²SCAN_eV": 0.32, "of_which_the_change_from_the_perfect_film_eV": 0.82, "shift_with_the_hole_eV": {"r²SCAN": -0.35, "LAK": -0.4, "HSE06": -0.43}}], "other_atoms_within_4_Å": {"columns": "the atom (and its neighbours), its distance from the defect in Å, its initial-state shift in r²SCAN, and the change in that from the perfect film, in eV", "rows": ["O 73 (In3, was In4) 1.73 -0.02 0.32", "In 39 (6 O) 2.14 0.09 0.46", "In 57 (5 O, was 6 O) 2.17 0.11 0.73", "O 111 (In4) 2.97 0.34 0.15", "O 78 (In4) 3.06 -0.23 -0.09", "O 95 (In3Zn) 3.08 0.36 0.16", "O 154 (In2Ga, was In3Ga) 3.24 -0.19 -0.01", "O 144 (In3Zn) 3.42 -0.40 -0.11", "O 175 (In4) 3.55 0.43 0.62", "O 151 (In2Zn) 3.56 -0.48 -0.35", "In 5 (6 O, was 5 O) 3.57 0.19 0.01", "O 97 (In3) 3.61 -0.31 -0.34", "Zn 69 (4 O) 3.63 -0.37 -0.09", "In 37 (5 O) 3.66 0.23 0.12", "In 36 (5 O) 3.75 0.33 -0.11", "In 35 (6 O) 3.78 -0.28 -0.40", "O 109 (In2Zn, was In3Zn) 3.85 -0.43 -0.53"]}, "initial-state_shifts_in_r²SCAN_of_the_cell's_104_O": {"mean_change_from_the_perfect_film_of_the_11_within_4_Å_eV": 0.06, "greatest_eV": {"here": 0.89, "at_the_same_sites_in_the_perfect_film": 0.82}, "number_over_+0.8_eV": {"here": 1, "at_the_same_sites_in_the_perfect_film": 2}}, "mean_seconds_for_one_hole_on_16_vCPUs,_with_the_last_two_starting_from_r²SCAN's_orbitals": {"the start in PBEsol": 322, "r²SCAN": 473, "LAK": 486, "HSE06": 2660}, "run_times": ["r²SCAN ground state, with core levels and field gradients, in VASP, 2 runs (176 to 177 atoms): 838 to 1,197 s each on 16 vCPUs (AMD EPYC).", "single points with a core hole in r²SCAN, then LAK, then HSE06, in VASP, 3 runs (176 atoms): 3,226 to 4,921 s each on 16 vCPUs (AMD EPYC).", "LAK ground state, with core levels and field gradients, in VASP (176 atoms): 770 s on 16 vCPUs (AMD EPYC).", "HSE06 ground state, with core levels and field gradients, in VASP (176 atoms): 3,647 s on 16 vCPUs (AMD EPYC)."]}